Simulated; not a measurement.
{"formula": "YSb", "space_group": "Fm-3m", "property": "relaxed structure and ground state", "method": {"name": "B3LYP", "program": "dft", "in_general": "The crystal is relaxed with density functional theory in a plane-wave PAW code, using B3LYP, a hybrid functional that was fitted to molecules, with a fifth of exact exchange, with spin. DFT starts from a learned potential's guess (PET-MAD or PET-OMat) where that lies near the starting structure, and from the starting structure too where the guess goes far. A few collinear magnetic orders are tried wherever a moment survives, and the relaxation keeps the starting symmetry unless such an order lowers it. All this is at 0 K, for perfectly ordered crystals, without zero-point energy, spin–orbit coupling, a Hubbard U or long-range dispersion forces. Here r²SCAN relaxes each crystal first and searches its magnetic orders. B3LYP then relaxes it again on a coarser k-mesh, and its energy is corrected to the usual mesh by the change that r²SCAN shows between the two. In HSE06, where we tested it, that leaves an error of about 2 meV per atom in an insulator, and up to 20 in a metal. Where both functionals give a crystal no moments and a gap of over 0.15 eV, and r²SCAN shows that the coarser mesh displaces its structure, that is corrected in the same way."}, "notes": ["B3LYP began from r²SCAN's result, and ran on a coarser k-mesh. Its energy is corrected to the usual mesh by the change that r²SCAN shows between the two, which in a metal leaves it uncertain by 5 to 20 meV per atom."], "values": {"volume_Å3_per_atom": 30.93, "density_g_per_cm3": 5.66, "band_gap_eV": 0.0, "magnetic_order": "none"}, "structure": {"cell": {"a": 6.278}, "sites": [["Y", "4a", 0, 0, 0], ["Sb", "4b", 0.5, 0.5, 0.5]], "relaxed_in": "B3LYP", "starting_structure": "a measured one from the Crystallography Open Database", "before_relaxation": {"space_group": "Fm-3m", "cell": {"a": 6.164}, "sites": [["Y", "4a", 0, 0, 0], ["Sb", "4b", 0.5, 0.5, 0.5]]}}, "measured": ["Measured at an unlisted temperature: a = 6.164 Å (Schmidt and McMasters, Journal of the Less-Common Metals 21, 415, 1970; COD 1539216). The relaxed volume is 5.7% larger."], "notes_on_the_results": {"notes": ["Relaxed YSb: space group Fm-3m, 2 atoms in the primitive cell, 30.93 Å³ per atom, 5.66 g/cm³", "Neighbours: Y has 6 Sb at 3.14 Å [octahedron]. Sb has 6 Y at 3.14 Å [octahedron].", "Elemental Sb couldn't be calculated in B3LYP, so there is no formation energy.", "Magnetism: no moments. No lower state with moments came from a search in r²SCAN.", "r²SCAN had relaxed the crystal to 29.92 Å³ per atom.", "Band gap (B3LYP): none, so it is a metal."]}, "run_times": {"this_calculation": ["r²SCAN single point, 6 runs (2 atoms): from 1 s (1,024 k-points, light settings) to 7 s (6×6×6 k-mesh, spin-polarised) on 4 vCPUs, summing to 20 s.", "r²SCAN relaxation, 2 runs (2 atoms): 8 s (15×15×15 k-mesh, 2 steps) and 17 s (12×12×12 k-mesh, 4 steps) on 4 vCPUs.", "B3LYP relaxation (2 atoms, 9×9×9 k-mesh, 4 steps): 98 s on 16 vCPUs (AMD EPYC).", "Together these used 29 vCPU-minutes."]}}